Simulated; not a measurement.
{"material": "amorphous Al₄₂Y₃₂Hf₂₆ oxynitride with 35% N", "nominal_atomic_percent": {"Al": 17.59, "Hf": 10.89, "N": 20.34, "O": 37.77, "Y": 13.4}, "how_its_cells_were_made": "The learned potential PET-MAD-S 1.6 cooled 6 melts of about 98 atoms (starting temperature 4200 to 4500 K) at 91 to 99 K/ps, with its pressure corrected to DFT's, to 45% of their starting temperature, and then to 300 K in a few ps. VASP, in r²SCAN+rVV10 without spin, then relaxed each glass's atoms and volume at 0 K. Springs kept the hot anions from pairing. So fast a quench leaves more disorder than a real glass has, and the composition may really crystallise or unmix.", "cell": "Number 2 of 6. One cell's values scatter about the glass's.", "atoms_in_the_cell": {"Al": 17, "Hf": 11, "N": 20, "O": 37, "Y": 13}, "structure": {"method": "A learned potential's quench, last relaxed in r²SCAN+rVV10 by our DFT code.", "cubic_cell_side_angstrom": 10.797, "positions_angstrom": {"Al": [[9.14, 7.95, 4.97], [2.79, 1.05, 7.45], [0.53, 2.37, 6.79], [0.44, 8.8, 6.83], [7.61, 1.4, 9.52], [8.74, 6.17, 10.56], [3.21, 8.01, 2.93], [2.44, 9.65, 0.37], [2.69, 3.18, 4.62], [8.23, 9.51, 0.08], [4.86, 2.55, 0.33], [10.34, 4.09, 2.01], [0.5, 0.07, 4.62], [0.34, 1.75, 2.33], [6.94, 5.1, 5.43], [7.46, 4.02, 0.47], [1.06, 5.77, 3.56]], "Hf": [[6.35, 2.16, 3.34], [8.25, 5.87, 3.01], [3.36, 6.48, 5.65], [7.44, 4.66, 8.34], [10.24, 3.52, 9.79], [5.15, 10.63, 0.69], [10.76, 0.07, 9.1], [8.93, 7.76, 8.14], [2.17, 2.26, 10.61], [6.2, 7.76, 6.19], [3.36, 9.52, 5.94]], "N": [[4.21, 8.26, 4.48], [0.32, 2.77, 0.74], [9.38, 5.54, 8.96], [4.61, 8.44, 7.27], [2.56, 5.04, 4.42], [5.89, 1.21, 10.23], [8.94, 4.98, 1.18], [7.15, 4.27, 3.75], [7.67, 3.88, 6.53], [6.42, 9.09, 0.21], [8.13, 3.14, 9.81], [8.87, 0.1, 9.9], [0.12, 2.02, 8.56], [3.54, 3.84, 0.13], [5.27, 5.8, 5.54], [1.76, 10.3, 7.52], [3.53, 1.25, 0.94], [9.92, 7.3, 6.46], [5.79, 0.29, 2.63], [4.55, 2.69, 4.16]], "O": [[1.5, 7.5, 3.29], [3.83, 6.48, 9.77], [10.42, 1.3, 5.62], [0.95, 5.16, 1.93], [7.12, 1.0, 7.76], [7.41, 1.54, 4.94], [3.25, 9.52, 1.97], [6.59, 6.81, 2.29], [3.05, 2.13, 8.79], [5.58, 3.76, 8.25], [1.72, 2.31, 3.4], [7.34, 9.06, 7.52], [1.25, 0.06, 10.68], [4.39, 0.48, 6.84], [9.33, 7.63, 3.23], [9.71, 2.62, 2.89], [8.77, 9.66, 1.73], [7.6, 9.08, 4.98], [0.57, 7.83, 8.48], [0.36, 0.07, 2.83], [1.98, 8.04, 6.17], [9.85, 9.71, 7.66], [10.14, 5.07, 3.76], [8.95, 7.9, 10.36], [3.86, 6.65, 1.91], [1.23, 4.6, 9.46], [6.14, 3.29, 1.42], [2.24, 10.67, 4.7], [2.65, 5.88, 7.41], [2.26, 2.37, 6.25], [1.54, 8.13, 0.42], [6.96, 5.59, 10.43], [3.82, 9.54, 10.05], [7.79, 6.6, 4.97], [10.76, 3.93, 6.34], [10.37, 9.45, 5.12], [7.15, 6.6, 7.66]], "Y": [[4.93, 5.08, 3.24], [3.61, 4.42, 8.73], [5.89, 2.36, 6.58], [2.25, 5.84, 0.43], [5.46, 7.08, 0.29], [10.78, 8.81, 2.06], [2.73, 8.03, 8.64], [9.2, 3.26, 4.94], [5.63, 10.1, 8.5], [3.44, 0.76, 3.1], [0.4, 5.72, 7.52], [8.42, 10.72, 6.27], [7.03, 9.1, 2.83]]}}, "density": {"method": "The volume that VASP's r²SCAN+rVV10 gave after the learned potential's quench.", "known_error": "It was 4% from the measured density (root mean square) in 45 oxide glasses and dense films.", "g_per_cm3": 5.87}, "thermal_conductivity": {"method": "Calculated by the harmonic theory of Allen and Feldman, in r²SCAN+rVV10 without spin, by our plane-wave PAW DFT code. That relaxed the cell's atoms again at its volume, to 0.003 eV/Å, and found its force constants by perturbation theory, at 500 eV and Γ. They were interpolated to 4×4×4 wavevectors, with the long-ranged forces of the Born charges. A mode's diffusivity sums its couplings to the others by the heat flux, and we gave that sum's delta function a Gaussian's standard deviation of 1.3 meV, which is four spacings of the lower half of the modes. The modes have Bose–Einstein statistics, and the structure is frozen at every temperature. Anharmonicity, the long free paths of sound waves, any electrons' heat and a film's interfaces are left out.", "known_error": "It usually reads low, and it failed its check on films. For about 55 bulk oxide glasses at room temperature, it gave a median 0.8 of the measured value, and 0.65 to 1.1 for eight in ten. About a quarter of those were measured as diffusivities, which we multiplied by our own heat capacities. For 19 oxide and nitride films the median was 0.8 too, but that range was 0.5 to 1.6, and it predicted the changes between one laboratory's films no better than assuming none. In–Zn and In–Ga–Zn oxides read 0.45 to 0.75, and no oxide of Hf or Zr could be checked. Other temperatures are nearly unchecked, and the cold values can be much lower still, as Si₃N₄'s was at 100 K.", "at_300_k_w_per_m_k": 0.795, "along_x_y_and_z_at_300_k_w_per_m_k": [0.797, 0.843, 0.744], "by_temperature_w_per_m_k": {"100 K": 0.368, "150 K": 0.523, "200 K": 0.642, "250 K": 0.73, "300 K": 0.795, "400 K": 0.877, "500 K": 0.924, "600 K": 0.952}}, "dielectric_response": {"method": "Perturbation theory in r²SCAN+rVV10 by our DFT code, on a shifted 2×2×2 mesh, with the ions' part from the harmonic modes at Γ. One soft mode can dominate that part in a cell.", "known_error": "These weren't themselves checked against measurements. In 356 oxide cells both constants were a median 2% above those of a method in VASP, whose static constant erred by about 25% against measured oxides. That one was 1.6 to 1.8 times too high for five of nine films with much La or Zr, and only 0.4 to 0.6 of the four highest measured constants, those of Nb₂O₅, SrTa₂O₆, LaLuO₃ and a bismuth borate.", "electronic_dielectric_constant": 4.42, "static_dielectric_constant": 16.7, "mean_born_charges_e": {"Al": 2.76, "Hf": 4.41, "N": -2.83, "O": -2.37, "Y": 3.77}}, "run_times": ["r²SCAN+rVV10 relaxation, perturbation theory with a field and Allen–Feldman sums in our DFT code (98 atoms): 638 s on 16 vCPUs (AMD EPYC)."]}